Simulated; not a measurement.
{"formula": "YCuZn", "space_group": "Pnma", "property": "optical response and colour of a metal", "method": {"name": "r²SCAN", "program": "dft", "known_error": "In our tests on 21 metals, its reflectance near 633 nm missed the measured one by 4 percentage points in the median, but by 19 to 28 in copper, TiN and AuAl₂, and in an earlier test by 38 in VN."}, "notes": ["The spectrum is that of independent particles, without local fields or spin–orbit coupling. The free electrons' damping isn't calculated, but taken as 0.1 eV. The transitions between bands are smeared by 0.1 eV, and their lifetimes, which would smooth peaks and dips, are left out.", "A reflectance is a flat surface's at normal incidence, and the colour is that of its mirror reflection in daylight. They and ε are means over polarisations. The film is free-standing and has that mean ε, and the sunlight is AM1.5G. The sphere is far smaller than the wavelength, and a value for a range is a mean over photon energy.", "r²SCAN puts the filled d bands of Cu too high, so any transitions from them begin too low, in a true metal by some tenths of an eV.", "The lowest plasmon is taken as the first energy at which ε₁ rises through zero with an ε₂ under 2, or under 5 if that zero is sharp. The strongest peak of energy loss can lie far higher. Over 8 eV ε₁ often grazes zero, so the plasmon can be many eV wide, and another zero could have counted. Its energy hasn't been tested against measurement."], "structure": {"cell": {"a": 6.977, "b": 4.375, "c": 7.288}, "sites": [["Y", "4c", 0.012, 0.25, 0.2032], ["Cu", "4c", 0.2978, 0.25, 0.9129], ["Zn", "4c", 0.1855, 0.25, 0.5822]], "relaxed_in": "r²SCAN", "starting_structure": "a calculated one from the Alexandria database"}, "values": {"unscreened_plasma_energy_of_free_electrons_eV": 3.77, "least_unscreened_plasma_energy_over_polarisations_eV": 3.17, "polarisation_of_plasmon_and_onset": "along b", "lowest_plasmon_eV": 12.94, "interband_onset_eV": null, "reflectance_percent": {"450 nm": 45, "550 nm": 59, "633 nm": 68, "650 nm": 69}, "permittivity_at_633_nm": {"ε1": -10, "ε2": 13}, "interband_ε2": {"0.5 eV": 92, "0.75 eV": 60, "1 eV": 46, "1.25 eV": 31, "1.5 eV": 20, "2 eV": 12, "3 eV": 7.5, "5 eV": 5.2}, "plasmonic_quality_−ε1/ε2_at_633_nm": 0.79, "colour_CIELAB": {"L*": 82, "a*": 2, "b*": 14, "C*": 14}, "sunlight_absorbed_by_an_opaque_piece_percent": 33, "daylight_through_a_10_nm_film_percent": 36, "width_of_hyperbolic_range_eV": 0.0, "absorption_of_a_small_sphere_in_water_um2_per_um3": {"400 to 700 nm": 27, "700 to 1350 nm": 4.1}, "mean_interband_ε2_from_800_to_2500_nm": 46}, "ground_state": {"method": "r²SCAN", "program": "dft", "energy_above_hull_meV_per_atom": 1, "magnetic_order": "none"}, "notes_on_the_results": {"notes": ["The free electrons' plasma energy is 3.77 eV (3.7 along a, 4.3 along b and 3.2 along c). The plasmon is given for light polarised along b, where the crystal conducts best. That polarisation's ε₁ first rises through zero at 2.69 eV, but with an ε₂ of 5.6 that is too damped to count as a plasmon. The lowest zero that is sharp, or has little loss, is the plasmon at 12.94 eV.", "For light polarised along b, the ε₂ of the transitions between bands is already over 1 at 0.3 eV, the lowest energy that is looked at, so no onset is given. A clear window, in which it stays under 1 just above the plasmon, is looked for only where the plasmon lies under 5 eV.", "At 633 nm, depending on the polarisation, it reflects 70% along a, 69% along b and 66% along c, a contrast of 4 points.", "The absorption of a small sphere of it in water has no strong, clear peak between 0.5 and 5 eV, but rises to 87 μm² per μm³ by 5 eV. The sphere's plasmon needs ε₁ near −3.5 and a small ε₂.", "From 2.70 eV to 4.52 eV, ε₁ is negative for one polarisation and positive for another, and that is the widest of several such stretches. But to count as hyperbolic it has to be larger in size than ε₂ in both, and no such range is 0.05 eV wide. Within that stretch it comes nearest at 2.96 eV, where ε is −0.86 + 8.1i along a, 2.4 + 6.9i along b and −4.1 + 7.2i along c."]}, "run_times": {"this_property": ["r²SCAN single point with independent-particle optics (12 atoms, 280 k-points, 140-point k-mesh for the optics, 171 bands, k·p interpolation between the k-points): 2.3 min on 4 vCPUs (Intel Xeon)."]}}